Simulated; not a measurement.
{"molecule": "WF2Cl4", "what": "How tetrachlorodifluorotungsten ionises, takes up an electron and breaks into ions, in the gas", "formula": "Cl4F2W", "about": "Each species is calculated as one molecule in vacuum, in its lowest form found. Molecules are chosen to fill series, and some have never been made.", "series": ["The ions of WCl4X2, in the gas", "The ions of WFₙCl4, in the gas", "The ions of WF₆₋ₙClₙ, in the gas", "The ions of WF2Clₙ, in the gas", "Ions by the loss of X from WCl4X2, in the gas", "Ions by the loss of F from WF₆₋ₙClₙ, in the gas", "Ions by the loss of F from WF2Clₙ, in the gas", "Ions by the loss of Cl from WCl4X2, in the gas", "Ions by the loss of Cl from WFₙCl4, in the gas", "Ions by the loss of Cl from WF₆₋ₙClₙ, in the gas", "Ions by the loss of Cl from WF2Clₙ, in the gas"], "method": {"program": "PySCF 2.15.1, with density fitting. Our own code converges most of its orbitals, by direct minimisation, moves the atoms, and does some of its sums in a faster order.", "structures": "Relaxed in ωB97X-D3(BJ) and def2-TZVP (def2-SVP on C and H past 12 atoms), with core potentials beyond Kr, and with diffuse s and p functions for an anion. Differences of its forces gave the harmonic vibrations. Hirshfeld's charges and spins rest on spherical, spin-restricted Hartree–Fock atoms in their ground configurations, with fractional fillings.", "search": "A neutral's shapes, conformers and spins were searched with the learned potential OrbMol-v2, and then with DFT. Each ion was relaxed in its likely spins, first in def2-SVP, from the neutral's structure, from forms that the potential proposed and, with up to 8 atoms, from stretched and bent ones. It's the lowest form that any start reached, even if its bonds changed. Other isomers weren't searched for, and may lie lower.", "energies": "Differences of single points on those structures, with all electrons and scalar relativity (X2C), in x2c-TZVPPall with diffuse s, p and d functions (on H, x2c-TZVPall with a diffuse s). Each electronic state is the lowest found in ωB97X-D3(BJ), and the other methods start from it. Open shells are unrestricted, and so is a singlet where that was found to lower it. The main method is ωB97M-V, whose VV10 term is added after convergence, and B2GP-PLYP is a double hybrid. Each species has the spin that is lowest in ωB97M-V, unless all three other functionals put another lower. PBE0, and r²SCAN more so, tend to spread a hole or an extra electron too widely, which makes such ions too stable. An anion counts only if it holds its electron, in ωB97M-V and at its own structure, since the energy of one that doesn't depends on the basis.", "CCSD(T)": "On BHandHLYP's determinant of the same state, in x2c-QZVPPall with diffuse s to f functions (on H, x2c-TZVPPall with diffuse s and p). The empty orbitals are cut to the natural ones with fillings over about 10⁻⁴, and MP2 adds the rest. The valence is correlated, with the outer core of groups 1 to 12 and the filled d shell of groups 13 and 14. It isn't extrapolated to a complete basis.", "shared_terms": "Every method's value includes the same spin–orbit shift, from two-component X2C with Boettger's screening, in a split-valence basis, with 30% exact and 70% non-collinear Slater exchange, whose spin part is scaled where a transition metal's spin would otherwise change. In tests that scaling itself lowered a state by up to 0.14 eV (2% of an ionisation energy), and which states had it isn't recorded. The shift can also miss much of a degenerate level's lowering, which matters most in small radicals of heavy metals. Adiabatic values and thresholds are for 0 K, with the same unscaled zero-point energies. Vertical ones have none. An affinity is positive where the anion lies below the neutral.", "neutrals_whose_search_was_refined_in_PBE0-D3(BJ)_in_dft": ["WF2Cl4", "WFCl4", "WF2Cl3"]}, "checks_against_measurements": ["On 24 measured vertical ionisation energies of transition metals' compounds (d⁰ and d¹⁰ halides and oxides, metallocenes and two carbonyls), ωB97M-V is off by a mean of 0.22 eV (2.3%), which passes the limit of 5% that was set beforehand, as do its trends. It had no case like this one, so this counts as unchecked.", "On 23 measured adiabatic ionisation energies of transition metals' compounds (small oxides, carbonyls, Cp compounds and three monofluorides), ωB97M-V is off by a mean of 0.22 eV (2.9%), which passes the limit of 5% that was set beforehand, as do its trends. It had no case like this one, so this counts as unchecked.", "On 36 measured adiabatic electron affinities of transition metals' compounds (mostly oxides and carbonyls, with only two halides), ωB97M-V is off by a mean of 0.20 eV (9.8%), which passes the limit of 12% that was set beforehand, as do its trends. It had no case like this one, so this counts as unchecked.", "On 14 measured vertical detachment energies (two thirds of them of metal halides' closed-shell anions), ωB97M-V is off by a mean of 0.13 eV (2.7%), but that is too few to judge. It gave no value for 1 more. Its mean signed error is -2.0%, and its largest is 0.22 eV. Its differences between related molecules are 17% off, and 5 of the 5 that are clearly not zero have the right sign. The other methods' mean errors are PBE0-D3(BJ) 11.1% on 14, r²SCAN-D4 15.0% on 14, B2GP-PLYP-D3(BJ) 5.4% on 14, CCSD(T) 1.2% on 14.", "On 16 measured thresholds of dissociative ionisation (of halomethanes, three hydrides and three carbonyls), ωB97M-V is off by a mean of 0.25 eV (2.1%), which passes the limit of 3% that was set beforehand, as do its trends. It had no case like this one, so this counts as unchecked.", "Vertical affinities and the other thresholds have no check of their own."], "check_of_the_search": "120 of these molecules, of up to 25 atoms, were drawn at random and calculated again from other starts, with twice the search. Of 63 main-group ones, 59 kept their ionisation energies and adiabatic affinity within 0.05 eV (about 0.5% of an ionisation energy), and in 1 a value changed by over 0.2 eV or only one search found the ion. Of 57 with a transition metal, 54 kept their ionisation energies and adiabatic affinity within 0.05 eV (about 0.5% of an ionisation energy), and in none a value changed by over 0.2 eV or only one search found the ion.", "check_in_a_second_code": "Psi4 1.11 repeated ωB97M-V's single points for 56 small molecules drawn at random, from its own first guess and with no search for the electronic state. Of 99 adiabatic ionisation energies and affinities, 88 agree within 0.02 eV (about 0.2% of an ionisation energy, or 1% of an affinity), and 9 differ by over 0.1 eV. In 8 of those Psi4's total energies are the higher, as they would be if it stopped in a higher state. The median difference is 0.3 meV. ", "doubts": ["Some of these results are doubtful; see the notes after them."], "ionisation": {"vertical_ionisation_energy": {"eV": {"ωB97M-V": 11.51, "PBE0-D3(BJ)": 11.07, "r²SCAN-D4": 10.79, "B2GP-PLYP-D3(BJ)": 11.4, "CCSD(T)": 11.34}, "agreement": "They agree on its sign, and span 0.72 eV (6% of ωB97M-V's).", "of_which_eV": {"spin–orbit": 0.0}}, "adiabatic_ionisation_energy": {"eV": {"ωB97M-V": 10.43, "PBE0-D3(BJ)": 10.34, "r²SCAN-D4": 10.32, "B2GP-PLYP-D3(BJ)": 10.43, "CCSD(T)": 10.49}, "agreement": "They agree on its sign, and span 0.17 eV (2% of ωB97M-V's).", "of_which_eV": {"zero-point": 0.01, "spin–orbit": -0.01}}, "the_ion's_relaxation_from_the_neutral's_structure_in_ωB97M-V_eV": -1.08, "the_orbital_that_is_emptied_in_ωB97M-V": {"percent_on": {"Cl 3p": 100}, "rms_radius_Å": 2.3, "without_that_electron_it_is_a": "doublet"}}, "attachment": {"vertical_electron_affinity": {"eV": {"ωB97M-V": 4.19, "PBE0-D3(BJ)": 3.86, "r²SCAN-D4": 3.55, "B2GP-PLYP-D3(BJ)": 3.79, "CCSD(T)": 4.0}, "agreement": "They agree on its sign, and span 0.64 eV (15% of ωB97M-V's).", "of_which_eV": {"spin–orbit": 0.05}}, "adiabatic_electron_affinity": {"eV": {"ωB97M-V": 4.44, "PBE0-D3(BJ)": 4.07, "r²SCAN-D4": 3.81, "B2GP-PLYP-D3(BJ)": 4.04, "CCSD(T)": 4.26}, "agreement": "They agree on its sign, and span 0.63 eV (14% of ωB97M-V's).", "of_which_eV": {"zero-point": 0.02, "spin–orbit": 0.04}}, "anion's_vertical_detachment_energy": {"eV": {"ωB97M-V": 4.66, "PBE0-D3(BJ)": 4.28, "r²SCAN-D4": 3.94, "B2GP-PLYP-D3(BJ)": 4.19, "CCSD(T)": 4.41}, "agreement": "They agree on its sign, and span 0.72 eV (15% of ωB97M-V's).", "of_which_eV": {"spin–orbit": 0.05}}, "the_ion's_relaxation_from_the_neutral's_structure_in_ωB97M-V_eV": -0.24, "the_extra_electron's_orbital_in_the_relaxed_anion_in_ωB97M-V": {"percent_on": {"W 5d": 61, "Cl 3p": 36}, "rms_radius_Å": 1.8, "without_that_electron_it_is_a": "singlet"}}, "breaking": {"a_threshold_is": "The least energy that an electron has to bring, for two parts at rest in their lowest forms. An ion can appear later than that, since no barrier or rate of breaking is calculated, and attachment happens only at the molecule's resonances, which aren't calculated either. A negative threshold means that the step gives out energy. To break a bond into neutrals or an ion pair, an electron usually has to excite the molecule first, which can take several eV more than the energy given. Only the breaks that are listed were calculated, and another, such as one within a ligand or the loss of H2 or HX, may need less.", "breaks": [{"parts": [{"species": "WFCl4", "name": "tetrachlorofluorotungsten", "spins": {"WFCl4": "doublet", "WFCl4⁺": "singlet", "WFCl4⁻": "triplet"}, "in_ωB97M-V_eV": {"adiabatic ionisation energy": 8.83, "adiabatic electron affinity": 3.38}}, {"species": "F", "name": "fluorine atom", "spins": {"F": "doublet", "F⁺": "triplet", "F⁻": "singlet"}, "in_ωB97M-V_eV": {"adiabatic ionisation energy": 17.43, "adiabatic electron affinity": 3.34}}], "thresholds": [{"bond dissociation energy at 0 K": "WF2Cl4 → WFCl4 + F", "eV": {"ωB97M-V": 3.75, "PBE0-D3(BJ)": 3.86, "r²SCAN-D4": 4.3, "B2GP-PLYP-D3(BJ)": 4.01, "CCSD(T)": 3.89}, "agreement": "They agree on its sign, and span 0.55 eV (15% of ωB97M-V's).", "of_which_eV": {"zero-point": -0.07, "spin–orbit": -0.07}}, {"dissociative ionisation": "e⁻ + WF2Cl4 → WFCl4⁺ + F + 2 e⁻", "eV": {"ωB97M-V": 12.59, "PBE0-D3(BJ)": 12.47, "r²SCAN-D4": 12.67, "B2GP-PLYP-D3(BJ)": 12.47, "CCSD(T)": 12.55}, "agreement": "They agree on its sign, and span 0.20 eV (2% of ωB97M-V's).", "of_which_eV": {"zero-point": -0.05, "spin–orbit": -0.02}, "dissociation_energy_of_WF2Cl4⁺_into_these_in_ωB97M-V_eV": 2.15}, {"dissociative ionisation": "e⁻ + WF2Cl4 → WFCl4 + F⁺ + 2 e⁻", "eV": {"ωB97M-V": 21.18, "PBE0-D3(BJ)": 21.29, "r²SCAN-D4": 21.83, "B2GP-PLYP-D3(BJ)": 21.37, "CCSD(T)": 21.22}, "agreement": "They agree on its sign, and span 0.65 eV (3% of ωB97M-V's).", "of_which_eV": {"zero-point": -0.07, "spin–orbit": -0.07}, "dissociation_energy_of_WF2Cl4⁺_into_these_in_ωB97M-V_eV": 10.75}, {"dissociative attachment": "e⁻ + WF2Cl4 → WFCl4⁻ + F", "eV": {"ωB97M-V": 0.37, "PBE0-D3(BJ)": 0.75, "r²SCAN-D4": 1.38, "B2GP-PLYP-D3(BJ)": 0.89, "CCSD(T)": 0.6}, "agreement": "They agree on its sign, and span 1.01 eV (273% of ωB97M-V's).", "of_which_eV": {"zero-point": -0.1, "spin–orbit": -0.06}, "dissociation_energy_of_WF2Cl4⁻_into_these_in_ωB97M-V_eV": 4.81}, {"dissociative attachment": "e⁻ + WF2Cl4 → WFCl4 + F⁻", "eV": {"ωB97M-V": 0.42, "PBE0-D3(BJ)": 0.64, "r²SCAN-D4": 1.02, "B2GP-PLYP-D3(BJ)": 0.65, "CCSD(T)": 0.55}, "agreement": "They agree on its sign, and span 0.60 eV (143% of ωB97M-V's).", "of_which_eV": {"zero-point": -0.07, "spin–orbit": -0.07}, "dissociation_energy_of_WF2Cl4⁻_into_these_in_ωB97M-V_eV": 4.86}, {"ion pair": "e⁻ + WF2Cl4 → WFCl4⁺ + F⁻ + e⁻", "eV": {"ωB97M-V": 9.25, "PBE0-D3(BJ)": 9.25, "r²SCAN-D4": 9.39, "B2GP-PLYP-D3(BJ)": 9.11, "CCSD(T)": 9.21}, "agreement": "They agree on its sign, and span 0.28 eV (3% of ωB97M-V's).", "of_which_eV": {"zero-point": -0.05, "spin–orbit": -0.02}}]}, {"parts": [{"species": "WF2Cl3", "name": "trichlorodifluorotungsten", "spins": {"WF2Cl3": "doublet", "WF2Cl3⁺": "singlet", "WF2Cl3⁻": "triplet"}, "in_ωB97M-V_eV": {"adiabatic ionisation energy": 8.81, "adiabatic electron affinity": 3.2}}, {"species": "Cl", "name": "chlorine atom", "spins": {"Cl": "doublet", "Cl⁺": "triplet", "Cl⁻": "singlet"}, "in_ωB97M-V_eV": {"adiabatic ionisation energy": 12.99, "adiabatic electron affinity": 3.59}}], "thresholds": [{"bond dissociation energy at 0 K": "WF2Cl4 → WF2Cl3 + Cl", "eV": {"ωB97M-V": 2.19, "PBE0-D3(BJ)": 2.45, "r²SCAN-D4": 2.77, "B2GP-PLYP-D3(BJ)": 2.55, "CCSD(T)": 2.35}, "agreement": "They agree on its sign, and span 0.58 eV (26% of ωB97M-V's).", "of_which_eV": {"zero-point": -0.04, "spin–orbit": -0.11}}, {"dissociative ionisation": "e⁻ + WF2Cl4 → WF2Cl3⁺ + Cl + 2 e⁻", "eV": {"ωB97M-V": 11.0, "PBE0-D3(BJ)": 11.06, "r²SCAN-D4": 11.13, "B2GP-PLYP-D3(BJ)": 11.04, "CCSD(T)": 11.02}, "agreement": "They agree on its sign, and span 0.13 eV (1% of ωB97M-V's).", "of_which_eV": {"zero-point": -0.02, "spin–orbit": -0.07}, "dissociation_energy_of_WF2Cl4⁺_into_these_in_ωB97M-V_eV": 0.57}, {"dissociative ionisation": "e⁻ + WF2Cl4 → WF2Cl3 + Cl⁺ + 2 e⁻", "eV": {"ωB97M-V": 15.17, "PBE0-D3(BJ)": 15.42, "r²SCAN-D4": 15.79, "B2GP-PLYP-D3(BJ)": 15.43, "CCSD(T)": 15.25}, "agreement": "They agree on its sign, and span 0.62 eV (4% of ωB97M-V's).", "of_which_eV": {"zero-point": -0.04, "spin–orbit": -0.09}, "dissociation_energy_of_WF2Cl4⁺_into_these_in_ωB97M-V_eV": 4.74}, {"dissociative attachment": "e⁻ + WF2Cl4 → WF2Cl3⁻ + Cl", "eV": {"ωB97M-V": -1.01, "PBE0-D3(BJ)": -0.51, "r²SCAN-D4": 0.02, "B2GP-PLYP-D3(BJ)": -0.43, "CCSD(T)": -0.78}, "agreement": "They leave its sign open, as one is within 0.05 eV of zero, and span 1.03 eV (102% of ωB97M-V's).", "of_which_eV": {"zero-point": -0.07, "spin–orbit": -0.11}, "dissociation_energy_of_WF2Cl4⁻_into_these_in_ωB97M-V_eV": 3.43}, {"dissociative attachment": "e⁻ + WF2Cl4 → WF2Cl3 + Cl⁻", "eV": {"ωB97M-V": -1.4, "PBE0-D3(BJ)": -1.07, "r²SCAN-D4": -0.81, "B2GP-PLYP-D3(BJ)": -0.96, "CCSD(T)": -1.18}, "agreement": "They agree on its sign, and span 0.59 eV (42% of ωB97M-V's).", "of_which_eV": {"zero-point": -0.04, "spin–orbit": -0.07}, "dissociation_energy_of_WF2Cl4⁻_into_these_in_ωB97M-V_eV": 3.04}, {"ion pair": "e⁻ + WF2Cl4 → WF2Cl3⁺ + Cl⁻ + e⁻", "eV": {"ωB97M-V": 7.42, "PBE0-D3(BJ)": 7.54, "r²SCAN-D4": 7.56, "B2GP-PLYP-D3(BJ)": 7.53, "CCSD(T)": 7.5}, "agreement": "They agree on its sign, and span 0.14 eV (2% of ωB97M-V's).", "of_which_eV": {"zero-point": -0.02, "spin–orbit": -0.03}}]}], "notes": ["In ωB97M-V the lowest dissociative ionisation here is e⁻ + WF2Cl4 → WF2Cl3⁺ + Cl + 2 e⁻, at 11.00 eV. It's the lowest in the other methods too.", "In ωB97M-V the lowest dissociative attachment here is e⁻ + WF2Cl4 → WF2Cl3 + Cl⁻, at -1.40 eV. It's the lowest in the other methods too."]}, "structures": [{"species": "WF2Cl4", "spin": "singlet", "in_ωB97X-D3(BJ)": {"parts": [{"part": "W", "count": 1, "Hirshfeld_charge_e": 0.7}, {"part": "F", "count": 2, "distances_Å": {"W–F": 1.839}, "Hirshfeld_charge_e": -0.16}, {"part": "Cl", "count": 4, "distances_Å": {"W–Cl": 2.273}, "Hirshfeld_charge_e": -0.09}], "angles_degrees": {"Cl–W–Cl": [90, 180], "Cl–W–F": [90], "F–W–F": [180]}, "zero_point_energy_eV": 0.283, "harmonic_wavenumbers_cm⁻¹": "83 98 99 169 210 215 217 260 262 348 400 400 412 698 700", "atoms_Å": "W 0.000 0.000 0.000; F -0.528 -0.127 1.757; F 0.528 0.127 -1.756; Cl 0.379 -2.241 -0.050; Cl 2.145 0.351 0.666; Cl -2.143 -0.350 -0.671; Cl -0.378 2.241 0.046"}}, {"species": "WF2Cl4⁺", "spin": "doublet", "⟨S²⟩_in_ωB97M-V": 0.76, "starts_relaxed": {"by the learned potential": 17, "by DFT": 8}, "in_ωB97X-D3(BJ)": {"parts": [{"part": "W", "count": 1, "Hirshfeld_charge_e": 0.75, "Hirshfeld_spin": 0.01}, {"part": "F", "count": 2, "distances_Å": {"W–F": 1.819}, "Hirshfeld_charge_e": -0.11, "Hirshfeld_spin": 0.0}, {"part": "Cl", "count": 2, "distances_Å": {"W–Cl": 2.184}, "Hirshfeld_charge_e": 0.11, "Hirshfeld_spin": 0.0}, {"part": "Cl", "count": 2, "distances_Å": {"W–Cl": 2.394}, "Hirshfeld_charge_e": 0.12, "Hirshfeld_spin": 0.5}], "angles_degrees": {"Cl–W–Cl": [64, 94, 109, 158], "Cl–W–F": [87, 92], "F–W–F": [172]}, "zero_point_energy_eV": 0.29, "harmonic_wavenumbers_cm⁻¹": "68 110 121 163 174 200 247 261 261 267 381 468 470 741 744", "atoms_Å": "W 0.000 0.000 0.000; F -0.479 -0.036 1.755; F 0.614 0.234 -1.696; Cl 0.704 -2.067 0.059; Cl 2.093 0.898 0.736; Cl -2.083 0.010 -0.657; Cl 0.105 2.380 0.216"}}, {"species": "WF2Cl4⁻", "spin": "doublet", "⟨S²⟩_in_ωB97M-V": 0.75, "starts_relaxed": {"by the learned potential": 17, "by DFT": 8}, "in_ωB97X-D3(BJ)": {"parts": [{"part": "W", "count": 1, "Hirshfeld_charge_e": 0.53, "Hirshfeld_spin": 0.76}, {"part": "F", "count": 2, "distances_Å": {"W–F": 1.849}, "Hirshfeld_charge_e": -0.2, "Hirshfeld_spin": 0.0}, {"part": "Cl", "count": 4, "distances_Å": {"W–Cl": 2.349}, "Hirshfeld_charge_e": -0.28, "Hirshfeld_spin": 0.06}], "angles_degrees": {"Cl–W–Cl": [90, 180], "Cl–W–F": [90], "F–W–F": [180]}, "zero_point_energy_eV": 0.261, "harmonic_wavenumbers_cm⁻¹": "85 123 125 153 158 205 208 231 234 316 340 341 354 662 676", "atoms_Å": "W 0.000 0.000 0.000; F -0.524 -0.131 1.768; F 0.523 0.139 -1.768; Cl 0.488 -2.298 -0.027; Cl 2.201 0.457 0.683; Cl -2.199 -0.461 -0.687; Cl -0.493 2.297 0.031"}}], "notes_on_the_results": {"doubts": ["CCSD(T) is unsure, since its triples move it by 0.84 eV for e⁻ + WF2Cl4 → WF2Cl3⁻ + Cl (and over 0.6 eV for 2 more thresholds)."]}, "run_times": ["ωB97X-D3(BJ) relaxations of a neutral species, with its vibrations, and its single points in four functionals and with spin–orbit coupling, and its ions at that structure, its Hartree–Fock orbitals and its dipole in small fields, in PySCF, 3 runs (6 to 7 atoms): 970 to 1,245 s each on 8 vCPUs (AMD EPYC).", "CCSD(T) in a quadruple-zeta basis, in PySCF, 18 runs (6 to 7 atoms): 347 to 10,868 s each on 32 vCPUs (AMD EPYC, Intel Xeon).", "search over the ions' shapes, conformers and spins, with the learned potential OrbMol-v2, 3 runs (6 to 7 atoms): 24 to 34 s each on 4 vCPUs (AMD EPYC).", "ωB97X-D3(BJ) relaxations of a cation, with its vibrations, and its single points in four functionals and with spin–orbit coupling, in PySCF, 3 runs (6 to 7 atoms): 998 to 1,839 s each on 8 vCPUs (AMD EPYC).", "ωB97X-D3(BJ) relaxations of an anion, with its vibrations, and its single points in four functionals and with spin–orbit coupling, in PySCF, 3 runs (6 to 7 atoms): 1,561 to 3,002 s each on 8 vCPUs (AMD EPYC, Intel Xeon).", "ωB97X-D3(BJ) relaxations of a neutral species, with its vibrations, and its single points in four functionals and with spin–orbit coupling, and its ions at that structure, its Hartree–Fock orbitals and its dipole in small fields, in PySCF, 2 runs (1 atoms): 14 to 20 s each on 4 vCPUs (AMD EPYC).", "CCSD(T) in a quadruple-zeta basis, in PySCF, 6 runs (1 atoms): 6 to 10 s each on 4 vCPUs (AMD EPYC).", "ωB97X-D3(BJ) relaxations of a cation, with its vibrations, and its single points in four functionals and with spin–orbit coupling, in PySCF, 2 runs (1 atoms): 10 to 14 s each on 4 vCPUs (AMD EPYC).", "ωB97X-D3(BJ) relaxations of an anion, with its vibrations, and its single points in four functionals and with spin–orbit coupling, in PySCF, 2 runs (1 atoms): 13 s each on 4 vCPUs (AMD EPYC)."]}